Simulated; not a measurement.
{"formula": "ZnCO3", "space_group": "R-3c", "property": "relaxed structure and ground state", "method": {"name": "vdW-DF2", "program": "VASP 6.6.1", "in_general": "The crystal is relaxed with density functional theory in VASP, a plane-wave PAW code, using vdW-DF2, a nonlocal van der Waals functional, with spin. DFT starts from a learned potential's guess (PET-MAD or PET-OMat) where that lies near the starting structure, and from the starting structure too where the guess goes far. A few collinear magnetic orders are tried wherever a moment survives, and the relaxation keeps the starting symmetry unless such an order lowers it. All this is at 0 K, for perfectly ordered crystals, without zero-point energy, spin–orbit coupling or a Hubbard U. VASP gives the energies, forces and stresses, and our own optimiser moves the atoms and the cell, with the stress corrected for the finite cutoff."}, "structure": {"cell": {"a": 4.777, "c": 15.437}, "sites": [["Zn", "6b", 0, 0, 0], ["C", "6a", 0, 0, 0.25], ["O", "18e", 0.2728, 0, 0.25]], "relaxed_in": "vdW-DF2", "starting_structure": "a measured one from the Crystallography Open Database", "before_relaxation": {"space_group": "R-3c", "cell": {"a": 4.653, "c": 15.025}, "sites": [["Zn", "6b", 0, 0, 0], ["C", "6a", 0, 0, 0.25], ["O", "18e", 0.2764, 0, 0.25]]}}, "values": {"volume_Å3_per_atom": 10.17, "density_g_per_cm3": 4.1, "formation_energy_eV_per_atom": -1.53, "band_gap_eV": 3.4, "least_direct_gap_eV": 4.28, "magnetic_order": "none"}, "measured": ["Measured at an unlisted temperature: a = 4.653 Å and c = 15.025 Å (American Mineralogist 46, 1283, 1961; COD 9000099). The relaxed volume is 8.3% larger. In the measured cell, the relaxed fractional coordinates put every atom within 0.02 Å of its measured place."], "notes_on_the_results": {"notes": ["Relaxed ZnCO₃: space group R-3c, 10 atoms in the primitive cell, 10.17 Å³ per atom, 4.10 g/cm³", "Neighbours: Zn has 6 O at 2.18 Å [ZnO₆ octahedron]. C has 3 O at 1.30 Å. O has 1 C at 1.30 Å and 2 Zn at 2.18 Å. The shortest Zn–Zn distance is 3.77 Å.", "Formation energy: −1.530 eV per atom, from hcp Zn (space group P6_3/mmc), graphite (space group P6_3/mmc) and O₂ molecules.", "Magnetism: no moments survive from a start with parallel spins.", "Band gap (vdW-DF2): 3.40 eV, indirect, from the zone-boundary point k = (0, 0.5, 1) to a point near k = (0, 0, 0.6). The least direct gap is 4.28 eV, at Γ. Here k is in the reciprocal axes of the conventional cell."]}, "run_times": {"this_calculation": ["VASP, vdW-DF2 single point, 2 runs (10 atoms): 35 s (4×4×4 k-mesh, spin-polarised, light settings) and 37 s (200 k-points) on 16 vCPUs.", "The learned potential PET-OMat, finite-difference Hessian to precondition DFT's relaxation (10 atoms): 14 s on 4 vCPUs (AMD EPYC).", "VASP, vdW-DF2 relaxation (10 atoms, 4×4×4 k-mesh, 4 steps): 76 s on 16 vCPUs (AMD EPYC).", "VASP, vdW-DF2 single point with band energies (10 atoms, 108 k-points, bands at 123 k-points): 52 s on 16 vCPUs (AMD EPYC).", "Together these used 54 vCPU-minutes."]}}